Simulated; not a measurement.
{"formula": "NaYbP2S6", "space_group": "P-1", "property": "band gap", "method": {"name": "HSE06, without phonons or spin–orbit coupling", "program": "dft", "known_error": "In our tests on two compounds of divalent ytterbium, HSE06's gap without spin–orbit coupling was 0.3 and 0.85 eV narrower than the measured one."}, "notes": ["HSE06 with spin–orbit coupling isn't set up here for magnets.", "Spin–orbit coupling, which is left out, may change this gap.", "Coordinates of k are in the reciprocal axes of the conventional cell.", "The remaining notes are on the crystal's structure and ground state.", "r²SCAN binds trivalent Yb too weakly, by about 0.6 eV for each Yb atom beyond its usual error, and divalent YbCl₂ by 0.4, in our tests against measurement. It also puts Yb's filled 4f levels too high, which narrows the gap of a compound of divalent Yb or closes it."], "caution": "Some of these results are doubtful; see the notes after them.", "values": {"band_gap_eV": 0.82, "gap_type": "direct", "valence_top_at": "zone-boundary point k = (0, 0.5, 0.5)", "conduction_bottom_at": "zone-boundary point k = (0, 0.5, 0.5)", "least_direct_gap_eV": 0.82, "band_gap_with_spin_orbit_eV": null}, "structure": {"cell": {"a": 6.693, "b": 7.261, "c": 9.741, "alpha": 88.62, "beta": 77.33, "gamma": 88.92}, "sites": [["Na", "2i", 0.0148, 0.3806, 0.2903], ["Yb", "2i", 0.4286, 0.1221, 0.7148], ["P", "2i", 0.2887, 0.0694, 0.0671], ["P", "2i", 0.4394, 0.3945, 0.4386], ["S", "2i", 0.1725, 0.0061, 0.2682], ["S", "2i", 0.1343, 0.2459, 0.9705], ["S", "2i", 0.1737, 0.3054, 0.5632], ["S", "2i", 0.3414, 0.8087, 0.5712], ["S", "2i", 0.3814, 0.8397, 0.9413], ["S", "2i", 0.4175, 0.5163, 0.2545]], "relaxed_in": "r²SCAN+rVV10", "starting_structure": "a calculated one from the Materials Project"}, "ground_state": {"method": "r²SCAN+rVV10", "program": "dft", "energy_above_hull_meV_per_atom": 50, "band_gap_eV": 0.0, "band_gap_with_spin_orbit_eV": 0.0, "magnetic_order": "ferromagnetic", "kind_of_order_is_decided_in_this_method": false}, "notes_on_the_results": {"notes": ["HSE06 loses the moments that r²SCAN+rVV10 has, so its result is for a state without any.", "The structure was relaxed as a metal's, since r²SCAN+rVV10 leaves it no gap.", "The remaining notes are on the crystal's structure and ground state.", "The crystal's relaxation moved far from the starting structure.", "The crystal lies 50 meV per atom above another structure of this formula, a measured one (COD 1526108) in space group P-1 too but with its atoms arranged differently.", "The magnetic order is undecided, since the lowest states are too close to rank with confidence. DFT often gives a metal weak moments that the real one lacks, so this one's may not be real.", "Spin–orbit coupling takes the ground state's density of states at the Fermi level from 0.52 to 0.89 per eV per atom. So large a change may come from a sharp peak, and is then unreliable."]}, "run_times": {"this_property": ["HSE06 single point with band energies, 2 runs (20 atoms, 40 k-points, spin-polarised): 22 min (bands at 7 k-points) and 23 min (bands at 8 k-points) on 32 vCPUs (AMD EPYC)."]}}